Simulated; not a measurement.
{"formula": "Zr2PSe2", "space_group": "R-3m", "property": "plasma frequency and Fermi velocity", "method": {"name": "r²SCAN+rVV10", "program": "The DFT code and BoltzTraP2 26.3.1", "known_error": "In our tests on 28 metals, its plasma frequencies missed the measured ones by 13% in the median and were mostly too high, most of all in the magnets Fe and FeSn, at 1.7 and 2.6 times the measured."}, "notes": ["BoltzTraP2 interpolated the bands from 595 irreducible k-points. The sums over the Fermi surface are at 300 K, without spin–orbit coupling. The plasma frequency is Drude's, unscreened. All electrons are taken to have one mean free path λ, which isn't calculated. Correlations that make electrons heavier are left out."], "structure": {"cell": {"a": 3.736, "c": 27.797}, "sites": [["Zr", "6c", 0, 0, 0.3882], ["P", "3a", 0, 0, 0], ["Se", "6c", 0, 0, 0.2206]], "relaxed_in": "r²SCAN+rVV10", "starting_structure": "a calculated one, made by putting other elements into a structure from the Materials Project or the Crystallography Open Database and relaxing it with the learned potential PET-OMat"}, "values": {"plasma_frequency_eV": 3.7, "rms_fermi_velocity_1e5_m_per_s": 6.3, "resistivity_times_mean_free_path_1e-16_ohm_m2": 23.2, "lowest_plasma_frequency_eV": 1.56, "highest_plasma_frequency_eV": 4.4, "resistivity_times_mean_free_path_along_best_axis_1e-16_ohm_m2": 16.5, "resistivity_times_mean_free_path_along_worst_axis_1e-16_ohm_m2": 127}, "ground_state": {"method": "r²SCAN+rVV10", "program": "dft", "energy_above_hull_meV_per_atom": 5, "magnetic_order": "none"}, "notes_on_the_results": {"notes": ["The plasma frequency is 4.40 eV in the ab plane and 1.56 along c, with a root mean square of 3.70. On their own k-mesh, these sums have 0.30 states per eV and atom at the Fermi level.", "The resistivity times λ is 16.5 × 10⁻¹⁶ Ω m² in the ab plane and 127 along c, with a harmonic mean of 23.2."]}, "run_times": {"this_property": ["r²SCAN+rVV10 single point with band energies (5 atoms, 512 k-points, bands at 88 k-points): 12 s on 4 vCPUs (AMD EPYC).", "r²SCAN+rVV10 single point with band energies, 4 runs (5 atoms, 512 k-points): from 7 s (bands at 256 k-points) to 9 s (bands at 595 k-points) on 16 vCPUs (AMD EPYC), summing to 31 s.", "BoltzTraP2, band interpolation and Boltzmann transport, 3 runs (5 atoms, 5 bands): from 6 s (256 irreducible k-points) to 8 s (595 irreducible k-points) on 4 vCPUs (AMD EPYC), summing to 21 s.", "Together these used 10 vCPU-minutes."]}}